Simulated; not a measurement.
{"formula": "Ti3MoNi", "space_group": "Cmcm", "property": "relaxed structure and formation energy", "method": {"name": "r²SCAN", "program": "dft", "known_error": "On alloys and other crystals with few anions or none in our tests, it missed measured formation enthalpies by 0.05 eV per atom and volumes by 1.5% on average. Its competing phases and elements may have used any of our builds. Put on one zero, their energies agreed within 0.13 meV per atom in nine of ten, but about one magnetic run in fifty ended in another state."}, "notes": ["A learned potential took the relaxation's first steps, and DFT finished it. No distortion of lower symmetry was looked for, except any that an order of spins or orbitals brings, so the crystal may be unstable against one.", "The hull is built from a list of measured and predicted phases of these elements, in the same method. Most of those were relaxed by a learned potential and then loosely by DFT, which in a few left the potential's cell as it was.", "In our tests the cohesive energies of 22 transition metals missed by 0.4 eV per atom on average, and a compound carries its elements' errors in proportion.", "The states at the Fermi level are averaged over about 0.1 eV.", "A label such as Ti1 counts that element's sites, in the structure's order.", "The formation energy is relative to ω-Ti (lower in r²SCAN than its usual form), bcc Mo and ferromagnetic fcc Ni.", "Our list of phases has no other structure of this formula, so none was compared."], "structure": {"cell": {"a": 4.345, "b": 15.725, "c": 4.352}, "sites": [["Ti", "4c", 0, 0.0568, 0.25], ["Ti", "4c", 0, 0.2497, 0.25], ["Ti", "4c", 0, 0.4421, 0.25], ["Mo", "4c", 0, 0.8474, 0.25], ["Ni", "4c", 0, 0.6511, 0.25]], "relaxed_in": "r²SCAN", "before_relaxation": {"source": "a calculated one from the Alexandria database", "space_group": "Cmcm", "cell": {"a": 4.372, "b": 15.806, "c": 4.369}, "sites": [["Ti", "4c", 0, 0.0562, 0.25], ["Ti", "4c", 0, 0.2497, 0.25], ["Ti", "4c", 0, 0.4428, 0.25], ["Mo", "4c", 0, 0.8478, 0.25], ["Ni", "4c", 0, 0.6507, 0.25]]}}, "values": {"formation_energy_eV_per_atom": -0.206, "energy_above_hull_meV_per_atom": 16, "cohesive_energy_eV_per_atom": 5.07, "band_gap_eV": 0.0, "states_at_fermi_level_per_eV_per_atom": 0.82, "unenhanced_sommerfeld_coefficient_mJ_per_K2_per_mol_of_atoms": 1.92, "density_g_per_cm3": 6.66, "volume_Å3_per_atom": 14.87, "magnetic_order": "none", "dimensions_of_bonding": 3, "is_polar": false, "nearest_neighbours_Å": {"Ti–Ni": 2.62, "Ti–Mo": 2.63}, "neighbours": {"Ti1": "2 Ni at 2.63 Å, 3 Mo (2 at 2.65 and 1 at 3.29 Å) and 9 Ti (4 at 2.82, 1 at 3.03 and 4 at 3.07 Å)", "Ti2": "4 Mo at 2.66 Å, 4 Ni (2 at 2.67 and 2 at 2.68 Å) and 6 Ti (1 at 3.02, 1 at 3.03 and 4 at 3.07 Å)", "Ti3": "2 Ni at 2.62 Å, 2 Mo at 2.63 Å and 9 Ti at 2.82 to 3.07 Å", "Mo": "9 Ti (8 at 2.63 to 2.66 and 1 at 3.29 Å) and 5 Ni (4 at 3.07 and 1 at 3.09 Å)", "Ni": "8 Ti at 2.62 to 2.68 Å and 5 Mo (4 at 3.07 and 1 at 3.09 Å)"}, "lowest_mixture_of_other_formulas": [{"formula": "Ti2MoNi", "space_group": "Fm-3m", "share_of_atoms": 0.8, "formation_energy_eV_per_atom": -0.278, "structure_is_from": "the Materials Project"}, {"formula": "Ti", "share_of_atoms": 0.2}], "energy_above_that_mixture_meV_per_atom": 16}, "notes_on_the_results": {"notes": ["The relaxed crystal is itself among the listed phases, one from Alexandria.", "No lower state came from starting with parallel or opposed spins."]}, "run_times": {"relaxation_and_ground_state": ["The learned potential PET-OMat, first guess at the structure, which DFT may not use (10 atoms): 10 s on 4 vCPUs (AMD EPYC).", "r²SCAN single point, 13 runs: from 8 s (10 atoms, 280 k-points, light settings) to 2.1 min (20 atoms, 140 k-points, spin-polarised, light settings) on 4 vCPUs, summing to 9.4 min.", "r²SCAN relaxation (10 atoms, 280 k-points, 5 steps): 23 s on 4 vCPUs (AMD EPYC).", "r²SCAN single point with band energies (10 atoms, 320 k-points, bands at 262 k-points): 27 s on 4 vCPUs (Intel Xeon 6975P-C).", "Together these used 41 vCPU-minutes."]}}